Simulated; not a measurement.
{"formula": "Mn2FeSn", "space_group": "Imm2", "property": "magnetic ground state among collinear orders", "method": {"name": "r²SCAN", "program": "dft", "known_error": "On metals of V to Ni other than oxides and halides in our tests, it told rightly whether a magnet has a net moment or is an antiferromagnet in 82 of 96, made strong magnets' net moments 14% too large on average, and gave moments to 13 of 22 that have no magnetic order. Its competing phases and elements may have used any of our builds. Put on one zero, their energies agreed within 0.13 meV per atom in nine of ten, but about one magnetic run in fifty ended in another state."}, "notes": ["The moments are spins alone, and a site's is that within a sphere whose radius is about 0.4 of its atom's shortest bond.", "A label such as Mn1 counts that element's sites, in the structure's order.", "The values with spin–orbit coupling rest on a further run, with no atom moved and the spins started along c. All the others leave it out.", "r²SCAN puts the magnetic metals Cr, Fe and Co too low in energy beside many of their compounds, so one that has been made can seem unstable, most of all where that element is among its competing phases.", "Plain r²SCAN's moments in the antiferromagnetic metals that we tested were about right where the measured ones are large, but 1 to 2 μB too high where those are about 2 μB or less. Plain r²SCAN also gives moments, small or large, to many metals that have no magnetic order.", "r²SCAN's large moments on Mn made several metals' volumes over 5% too large in our tests."], "caution": "Some of these results are doubtful; see the notes after them.", "structure": {"cell": {"a": 3.843, "b": 4.097, "c": 7.793}, "sites": [["Mn", "2a", 0, 0, 0], ["Mn", "2b", 0, 0.5, 0.2537], ["Fe", "2a", 0, 0, 0.5073], ["Sn", "2b", 0, 0.5, 0.7519]], "relaxed_in": "r²SCAN", "starting_structure": "a calculated one from the Alexandria database"}, "values": {"magnetic_order": "antiferromagnetic", "kind_of_order_is_decided_in_this_method": true, "net_moment_μB_per_formula_unit": 0.0, "site_moments_μB": {"Mn1": [3.63, -3.63], "Mn2": [3.73, -3.73], "Fe": [2.72, -2.72], "Sn": [0.04, -0.04]}, "with_spin_orbit": {"sizes_of_spin_moments_μB": {"Mn": {"from": 3.63, "to": 3.73}, "Fe": 2.71}}, "without_it_on_the_same_k_points": {"sizes_of_spin_moments_μB": {"Mn": 3.68, "Fe": 2.71}}, "list_of_orders_from_another_structure_or_filling": [{"order": "spins opposed in 3/4 of the Mn1–Mn2 pairs at 2.69 Å and half of the Fe–Mn1 pairs at 3.11 Å", "energy_meV_per_magnetic_atom": -109}, {"order": "spins opposed in all of the Mn1–Mn2 pairs at 2.69 Å and all of the Fe–Mn1 pairs at 3.11 Å (1.7 μB on Fe)", "energy_meV_per_magnetic_atom": -90}, {"order": "the ground state's order (spins opposed in half of the Mn1–Mn2 pairs at 2.69 Å and 1/3 of the Fe–Mn1 pairs at 3.11 Å)", "energy_meV_per_magnetic_atom": -89}, {"order": "parallel spins", "energy_meV_per_magnetic_atom": 0}]}, "measured": ["Measured on Mn2FeSn (alloy, P63/mmc): saturation moment per atom 1.045 μB (5 K, neutron powder diffraction)."], "ground_state": {"method": "r²SCAN", "program": "dft", "energy_above_hull_meV_per_atom": 58}, "notes_on_the_results": {"notes": ["By their coarse meshes of k-points, the list's energies can be several meV off.", "The crystal's relaxation began in space group F-43m with 4 atoms in the primitive cell, and didn't keep that symmetry.", "Spins are opposed in all of the Mn1–Mn2 pairs at 2.72 Å and in none of the Fe–Mn1 pairs at 2.81 Å. The spins form (001) layers 1.9 Å apart, two up and two down. In the usual cubic axes of the undistorted crystal, they are (100) layers.", "This is the lowest state found from ten collinear starts. The list's distances and energies, per Mn or Fe atom, are from rougher runs with fewer k-points, on the structure to which parallel spins first relaxed. With the two compared states relaxed and with the full k-points, this state lies 22 meV per Mn or Fe atom below parallel spins. The order that is lowest in the list was relaxed too, and ended clearly higher. The list leaves out further states, from −35 up.", "Parallel spins gain 149 meV per Mn or Fe atom by a distortion that changes the crystal's symmetry, to which an opposed order led, and the comparison allows for that.", "The list is from before parallel spins gained 149 meV per Mn or Fe atom, so its differences hold much of that gain, and aren't couplings of the spins."]}}